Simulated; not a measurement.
{"formula": "MgZnO2", "space_group": "R-3m", "property": "Bader charges", "method": {"name": "r²SCAN, with Bader's analysis of the density", "program": "our DFT code", "known_error": "In our tests on over 100 crystals, our DFT code's and VASP's mean charges of an element differed by 0.01 e in the median, and by about 0.3 e at most, in perchlorates, where our DFT code's match a calculation with all the electrons."}, "notes": ["A Bader charge is not an oxidation state: in a salt it's usually smaller, and in an alloy it also counts how the atoms share the space.", "Our own script averages the atoms' charges, and gives any maximum of the density on a bond between two like atoms of a non-metal or metalloid to those atoms.", "The remaining notes are on the crystal's structure and ground state.", "The gap in r²SCAN is typically 20 to 30% too narrow, by our tests."], "values": {"mean_charges_e": {"Mg": 1.75, "Zn": 1.32, "O": -1.53}, "mean_basin_volumes_Å3": {"Mg": 4.5, "Zn": 8.5, "O": 12.5}}, "structure": {"cell": {"a": 3.001, "c": 14.626}, "sites": [["Mg", "3a", 0, 0, 0], ["Zn", "3b", 0, 0, 0.5], ["O", "6c", 0, 0, 0.2523]], "relaxed_in": "r²SCAN", "starting_structure": "a calculated one from the Alexandria database"}, "ground_state": {"method": "r²SCAN", "program": "our DFT code", "energy_above_hull_meV_per_atom": 50, "magnetic_order": "none"}, "run_times": {"this_property": ["Our DFT code, r²SCAN single point with Bader charges (4 atoms, 1,323 k-points): 4 s on 4 vCPUs (AMD EPYC)."]}}